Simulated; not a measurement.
{"material": "amorphous Si₅₄Ge₄₆ oxide", "family": "silicate glasses and oxynitrides", "design": {"base": "Si", "second": "Ge", "second_percent": 46, "third": null, "third_percent": 0, "fourth": null, "fourth_percent": 0, "nitrogen": 0}, "nominal_atomic_percent": {"Ge": 15.33, "O": 66.67, "Si": 18.0}, "method": "One cell of this glass, which learned potentials quenched from the melt and DFT then relaxed. One cell's values scatter about the glass's. Springs kept the hot anions from pairing. So fast a quench leaves more disorder than a real glass has, and the composition may really crystallise or unmix. VASP then calculated the cells in r²SCAN+rVV10 at one k-point, without spin. A cell counts as relaxed if no force is over 0.15 eV/Å. A learned potential proposes how the ions follow a strain or a field, and directions in which it slides are pinned. That can leave one cell's modulus a fifth too high. The moduli are Voigt's averages, an upper bound. Neighbours are counted within 1.32 times the cation's usual distance to its three nearest anions, and their means are over the cations. The mean bond length averages each kind of bond's median. The formation energy is from the elements' crystals and molecules, whose runs had their own cutoff and k-meshes, with no correction. The electrons' responses are plain r²SCAN's. The spectrum is of independent electrons on a finer mesh, with the empty bands raised by HSE06's shift. Tauc's line is fitted where α is 30,000 to 200,000 per cm, and no gap is given where it ends well below the cells' lowest transitions. The index is at 633 nm, from ε∞ in a finite field, with that spectrum's dispersion.", "check_against_measurements": {"summary": "Against measurements on dense films and bulk glasses of oxides and oxynitrides, this method's mean error, and its root-mean-square error in a change, were: density 1% low and 5% (45 cases); Young's modulus 18% low and 21% (29 cases); index 1% high and 3% (34 cases); dielectric constant κ 3% low and 37% (76 cases); Tauc gap 13% low and 23% (31 cases, and 1 with no value). Over amorphous materials of all sorts, they were 1% high and 2% for 50 bond lengths, and 1% high and 13% for 53 coordination numbers. No formation energy or thermal conductivity was compared.", "properties": {"density": {"bar": "met", "least_change_taken_as_resolved": "12%"}, "Young's modulus": {"bar": "missed, with an error in a change of 21% (23% among films), against a bar of 11% and 64% for predicting no change", "least_change_taken_as_resolved": "26%"}, "refractive index": {"bar": "missed, with an error in a change of 4.1% among films, against a bar of 3.5% and 19% for predicting no change", "least_change_taken_as_resolved": "7%"}, "dielectric constant κ": {"bar": "missed, with an error in a change of 37% (45% among films), against a bar of 15% and 90% for predicting no change", "least_change_taken_as_resolved": "57%"}, "Tauc gap": {"bar": "missed, with an error in a change of 23%, against a bar of 9% and 39% for predicting no change", "least_change_taken_as_resolved": "26%"}, "mean bond length": {"bar": "missed, with an error in a change of 2.7% among films, against a bar of 2% and 22% for predicting no change", "least_change_taken_as_resolved": "4%"}, "mean coordination number": {"bar": "missed, with an error in a change of 13% (15% among films), against a bar of 10% and 69% for predicting no change", "least_change_taken_as_resolved": "17%"}}}, "atoms_in_the_cell": {"Ge": 15, "O": 66, "Si": 18}, "density_g_per_cm3": 2.851, "youngs_modulus_gpa": 59.4, "mean_coordination": 4.03, "mean_bond_length_angstrom": 1.678, "formation_energy_ev_per_atom": -2.399, "bulk_modulus_gpa": 35.233, "shear_modulus_gpa": 24.364, "failures": [], "structure_from_the_learned_potential": {"cubic_cell_side_angstrom": 11.598, "positions_angstrom": {"Ge": [[1.821, 0.272, 4.557], [10.741, 1.023, 1.054], [1.468, 2.507, 11.076], [9.292, 11.481, 7.453], [8.531, 0.796, 10.37], [2.674, 2.605, 2.417], [8.015, 10.03, 4.427], [7.176, 8.799, 1.809], [10.785, 9.016, 8.582], [5.905, 4.274, 9.208], [10.488, 2.809, 7.194], [1.985, 11.4, 0.734], [3.332, 6.283, 8.537], [4.45, 2.799, 11.553], [4.746, 1.615, 7.923]], "O": [[0.878, 8.46, 1.841], [2.35, 11.019, 10.689], [0.164, 6.326, 10.952], [9.888, 0.724, 2.613], [10.239, 9.211, 0.816], [9.075, 5.901, 4.523], [9.737, 3.982, 6.172], [3.304, 8.456, 0.805], [9.244, 11.185, 4.898], [8.078, 2.481, 10.383], [9.34, 0.409, 0.227], [0.655, 2.75, 7.142], [1.417, 0.703, 8.637], [9.954, 3.347, 8.744], [11.481, 5.88, 5.796], [7.951, 10.098, 2.685], [2.695, 6.019, 10.139], [7.575, 11.305, 7.325], [4.086, 3.274, 1.628], [5.378, 9.864, 7.453], [3.37, 10.864, 1.633], [3.098, 2.584, 10.392], [1.537, 3.858, 2.734], [10.891, 4.1, 3.888], [4.036, 7.859, 8.416], [4.96, 10.263, 11.189], [4.727, 5.239, 8.337], [7.598, 4.763, 9.257], [3.615, 8.782, 5.907], [5.412, 4.086, 10.892], [0.136, 0.626, 4.433], [7.059, 11.483, 10.272], [0.466, 9.879, 9.374], [8.502, 8.412, 4.883], [6.469, 10.455, 5.095], [2.056, 6.18, 7.327], [7.715, 8.828, 0.148], [9.704, 4.481, 10.966], [9.592, 8.694, 9.819], [3.225, 2.419, 7.64], [10.927, 9.962, 3.37], [9.356, 6.86, 0.147], [11.446, 7.576, 7.847], [11.142, 2.666, 1.56], [9.61, 0.289, 9.12], [0.393, 11.31, 1.357], [1.315, 4.16, 11.514], [2.161, 6.263, 1.17], [5.974, 2.771, 8.321], [2.158, 1.619, 0.981], [7.588, 7.31, 2.671], [10.205, 7.595, 2.925], [1.192, 8.076, 5.569], [9.936, 1.27, 6.628], [2.813, 7.807, 3.431], [2.185, 10.215, 4.21], [4.666, 0.439, 9.223], [2.161, 0.594, 6.204], [5.265, 1.266, 0.064], [2.833, 1.41, 3.654], [10.972, 5.231, 1.577], [0.094, 1.506, 10.926], [5.266, 0.732, 6.514], [5.486, 9.169, 1.948], [10.112, 9.943, 7.256], [2.79, 10.106, 8.145]], "Si": [[8.839, 7.29, 3.742], [2.307, 7.726, 1.867], [6.178, 10.982, 6.599], [10.961, 8.845, 2.223], [4.328, 9.696, 0.964], [10.454, 11.446, 3.801], [1.817, 1.642, 7.376], [10.312, 5.011, 5.081], [3.928, 9.159, 7.467], [0.752, 6.938, 6.653], [2.456, 8.711, 4.769], [8.823, 3.798, 9.803], [9.262, 8.429, 11.385], [1.76, 10.808, 9.181], [1.638, 5.74, 11.315], [11.511, 3.954, 2.421], [10.448, 5.693, 0.113], [5.494, 0.068, 10.569]]}}, "structure_relaxed_by_dft": {"cubic_cell_side_angstrom": 11.558, "positions_angstrom": {"Ge": [[1.819, 0.28, 4.543], [10.691, 1.011, 1.05], [1.46, 2.477, 11.018], [9.278, 11.432, 7.373], [8.508, 0.767, 10.304], [2.675, 2.611, 2.413], [7.984, 9.997, 4.409], [7.146, 8.769, 1.796], [10.75, 8.983, 8.547], [5.907, 4.265, 9.16], [10.459, 2.815, 7.185], [1.976, 11.357, 0.752], [3.323, 6.257, 8.506], [4.444, 2.787, 11.505], [4.733, 1.617, 7.879]], "O": [[0.88, 8.446, 1.843], [2.348, 10.989, 10.662], [0.15, 6.299, 10.92], [9.82, 0.729, 2.608], [10.196, 9.19, 0.813], [9.023, 5.868, 4.503], [9.659, 3.979, 6.187], [3.286, 8.419, 0.787], [9.203, 11.16, 4.911], [8.049, 2.452, 10.311], [9.3, 0.378, 0.212], [0.664, 2.78, 7.116], [1.414, 0.735, 8.626], [9.974, 3.351, 8.75], [11.428, 5.848, 5.775], [7.935, 10.07, 2.666], [2.685, 5.998, 10.107], [7.556, 11.28, 7.272], [4.085, 3.277, 1.62], [5.368, 9.838, 7.441], [3.366, 10.822, 1.645], [3.094, 2.568, 10.338], [1.533, 3.856, 2.753], [10.833, 4.05, 3.902], [3.999, 7.846, 8.408], [4.942, 10.214, 11.142], [4.731, 5.235, 8.287], [7.601, 4.756, 9.214], [3.61, 8.756, 5.891], [5.406, 4.077, 10.841], [0.137, 0.654, 4.404], [7.036, 11.415, 10.202], [0.462, 9.852, 9.349], [8.482, 8.387, 4.873], [6.428, 10.402, 5.059], [2.052, 6.141, 7.29], [7.672, 8.809, 0.133], [9.658, 4.447, 10.973], [9.55, 8.66, 9.775], [3.222, 2.44, 7.593], [10.871, 9.937, 3.379], [9.308, 6.841, 0.161], [11.411, 7.532, 7.833], [11.119, 2.646, 1.566], [9.591, 0.259, 9.054], [0.385, 11.262, 1.38], [1.315, 4.129, 11.479], [2.146, 6.229, 1.178], [5.978, 2.761, 8.268], [2.154, 1.616, 0.981], [7.553, 7.282, 2.662], [10.172, 7.568, 2.915], [1.186, 8.043, 5.552], [9.944, 1.277, 6.591], [2.815, 7.776, 3.423], [2.168, 10.179, 4.195], [4.638, 0.44, 9.178], [2.137, 0.585, 6.198], [5.259, 1.25, 0.059], [2.845, 1.409, 3.649], [10.927, 5.216, 1.601], [0.072, 1.478, 10.894], [5.239, 0.733, 6.464], [5.459, 9.13, 1.954], [10.107, 9.893, 7.193], [2.772, 10.094, 8.108]], "Si": [[8.805, 7.26, 3.73], [2.301, 7.693, 1.863], [6.152, 10.945, 6.561], [10.921, 8.829, 2.22], [4.31, 9.656, 0.958], [10.407, 11.428, 3.798], [1.814, 1.661, 7.353], [10.251, 4.979, 5.076], [3.915, 9.14, 7.45], [0.746, 6.9, 6.628], [2.451, 8.679, 4.755], [8.806, 3.781, 9.781], [9.219, 8.408, 11.34], [1.753, 10.79, 9.156], [1.628, 5.71, 11.28], [11.467, 3.931, 2.435], [10.399, 5.672, 0.138], [5.475, 0.058, 10.515]]}}, "run_times": ["melt and quench on the learned potential PET-MAD-S 1.6 (with VASP's single points, to correct its pressure), 6 runs (99 to 102 atoms): 4,072 to 9,634 s each on 4 vCPUs (AMD EPYC, Intel Xeon).", "r²SCAN+rVV10 relaxation in VASP, 6 runs (99 to 102 atoms): 700 to 1,751 s each on 16 vCPUs (AMD EPYC, Intel Xeon).", "r²SCAN response to a field in VASP, 4 runs (99 to 102 atoms): 1,084 to 3,239 s each on 16 vCPUs (AMD EPYC, Intel Xeon).", "r²SCAN+rVV10 force constants in VASP, 4 runs (99 to 102 atoms): 1,017 to 2,217 s each on 16 vCPUs (AMD EPYC, Intel Xeon).", "r²SCAN+rVV10 elastic constants in VASP, 6 runs (99 to 102 atoms): 1,732 to 3,331 s each on 16 vCPUs (AMD EPYC, Intel Xeon).", "HSE06 levels in VASP, 4 runs (99 to 102 atoms): 198 to 327 s each on 16 vCPUs (AMD EPYC, Intel Xeon).", "r²SCAN optical spectrum in VASP, 4 runs (99 to 102 atoms): 533 to 1,272 s each on 16 vCPUs (AMD EPYC, Intel Xeon).", "r²SCAN response to a field in VASP (again, by damped steps, as the Born charges had missed their sum rule), 2 runs (99 atoms): 1,454 to 3,279 s each on 16 vCPUs (AMD EPYC, Intel Xeon)."]}